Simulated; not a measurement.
{"formula": "FeSn2(CN)6", "space_group": "P-3", "property": "one free layer's structure and bands, and the energy to peel it off the crystal", "method": {"name": "r²SCAN+rVV10, with HSE06 for the gap that is marked so", "program": "dft", "known_error": "In our tests its exfoliation energies lay within the wide scatter of measurements for three crystals and 35% under the one measurement for a fourth, the gaps of 11 monolayers were on average a fifth narrower than tunnelling spectra give on a substrate (which itself narrows them), and the ionisation energies of three dichalcogenides were within 0.15 eV of the usual values on a substrate, so that with the narrow gaps their affinities came out 0.4 to 0.6 eV too large, while wide-gap BN's ionisation energy was 1.5 eV too small. Those tests were all without HSE06."}, "notes": ["Energies are for each Å² that the layer has in the crystal.", "Here k is in the reciprocal vectors of the layer's cell.", "The layer's other figures leave out spin–orbit coupling.", "The layer was relaxed with about 14 Å of vacuum between its images, keeping its symmetry, and wasn't tested for distortions or unstable vibrations. Its cell is converged to about 0.3% by its stress, with any steps made between relaxations in fixed cells.", "The space group and the ground state are the bulk crystal's, as are the sizes of the errors in the later notes, though their warnings about the method hold for the layer too.", "The remaining notes are on the crystal's structure and ground state.", "The gap in r²SCAN+rVV10 is typically 20 to 30% too narrow, by our tests."], "caution": "Some of these results are doubtful; see the notes after them.", "values": {"exfoliation_energy_meV_per_Å2": 24.6, "exfoliation_energy_meV_per_atom": 72, "exfoliation_energy_without_relaxing_the_layer_meV_per_Å2": 33.7, "layer_band_gap_eV": 4.19, "layer_gap_is_direct": null, "layer_least_direct_gap_eV": 4.19, "layer_least_direct_gap_at": "M", "layer_band_gap_hse06_eV": 5.1, "layer_band_gap_with_spin_orbit_eV": 4.09, "layer_ionisation_energy_eV": 5.72, "layer_electron_affinity_eV": 1.54, "layer_magnetic_order": "none", "layer_thickness_between_outermost_nuclei_Å": 5.98, "layer_strain_when_freed_percent": 2.7, "layer_spacing_in_the_crystal_Å": 5.22, "shortest_contact_between_layers_Å": 3.07}, "structure": {"free_layer": {"layer_group_in_its_standard_setting": "p-3m1", "cell": {"a": 7.325, "b": 7.325, "gamma": 120.0}, "columns": ["element", "x", "y", "height_Å"], "atoms": [["Fe", 0.0, 0.0, 0.0], ["Sn", 0.3333, 0.6667, -2.988], ["Sn", 0.6667, 0.3333, 2.988], ["C", 0.1207, 0.2414, -1.067], ["C", 0.1207, 0.8793, -1.067], ["C", 0.7586, 0.8793, -1.067], ["C", 0.2414, 0.1207, 1.067], ["C", 0.8793, 0.1207, 1.067], ["C", 0.8793, 0.7586, 1.067], ["N", 0.1976, 0.3952, -1.704], ["N", 0.1976, 0.8024, -1.704], ["N", 0.6048, 0.8024, -1.704], ["N", 0.3952, 0.1976, 1.704], ["N", 0.8024, 0.1976, 1.704], ["N", 0.8024, 0.6048, 1.704]], "relaxed_in": "r²SCAN+rVV10"}, "bulk_crystal": {"cell": {"a": 7.132, "c": 5.217}, "sites": [["Fe", "1a", 0, 0, 0], ["Sn", "2d", "1/3", "2/3", 0.4143], ["C", "6g", 0.0775, 0.2459, 0.8002], ["N", "6g", 0.1217, 0.4038, 0.6859]], "relaxed_in": "r²SCAN+rVV10", "starting_structure": "a calculated one from the Materials Project"}}, "ground_state": {"method": "r²SCAN+rVV10", "program": "dft", "energy_above_hull_meV_per_atom": 249, "magnetic_order": "none"}, "notes_on_the_results": {"notes": ["The layer changes its shape when it's freed, with atoms moving by up to 0.6 Å.", "The layer's gap comes out indirect, with its valence top at M and its conduction bottom at a point near k = (0.31, 0.25), but by under 0.1 eV, too little for the method to settle.", "In HSE06, by the DFT code, at the same positions and without spin–orbit coupling, the layer's gap is 5.10 eV, direct or nearly so. If this gap lies between the filled and the empty d levels of Fe, HSE06 may overstate it, since in pyrite it sets such levels over 1 eV farther apart than GW does (Zhang and Jiang, 2021, Front. Chem. 9, 747972). The crystal's gap in HSE06 is 4.75 eV.", "In the DFT code's r²SCAN+rVV10, the layer's gap is 4.09 eV with spin–orbit coupling and 4.19 eV without.", "The shortest contact between the crystal's layers is Sn–N, which may be partly a chemical bond, unlike those in the van der Waals crystals of our tests."]}, "run_times": {"this_property": ["r²SCAN+rVV10 single point, 4 runs (15 atoms): from 8 s (96 k-points) to 12 s (16 k-points, cell with vacuum) on 4 vCPUs (AMD EPYC), summing to 43 s.", "r²SCAN+rVV10 single point (15 atoms, 96 k-points): 7 s on 16 vCPUs (AMD EPYC).", "r²SCAN+rVV10 relaxation in a fixed cell, 5 runs (15 atoms, 16 k-points, cell with vacuum): from 5 s (5 steps) to 18 s (6 steps) on 16 vCPUs, summing to 60 s.", "r²SCAN+rVV10 single point with band energies, 6 runs (15 atoms, 16 k-points, cell with vacuum): from 6 s (bands at 21 k-points) to 12 s (bands at 15 k-points) on 16 vCPUs, summing to 52 s.", "HSE06 single point with band energies (15 atoms, 9 k-points, bands at 3 k-points, cell with vacuum): 12 s on 32 vCPUs (AMD EPYC).", "HSE06 single point with band energies (15 atoms, 36 k-points, bands at 4 k-points): 25 s on 16 vCPUs (Intel Xeon Platinum 8488C).", "r²SCAN+rVV10+SOC single point with band energies (15 atoms, 9 k-points, bands at 11 k-points, cell with vacuum): 12 s on 16 vCPUs (AMD EPYC).", "Together these used 51 vCPU-minutes."]}}